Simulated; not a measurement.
{"formula": "K14ZnGe16", "space_group": "Pmn2_1", "property": "Bader charges", "method": {"name": "r²SCAN, with Bader's analysis of the density", "program": "our DFT code", "known_error": "In our tests on over 100 crystals, our DFT code's and VASP's mean charges of an element differed by 0.01 e in the median, and by about 0.3 e at most, in perchlorates, where our DFT code's match a calculation with all the electrons."}, "notes": ["Sites are numbered by element in the order of the structure's list, and are given only where an element's atoms differ by 0.05 e or more.", "A Bader charge is not an oxidation state: in a salt it's usually smaller, and in an alloy it also counts how the atoms share the space.", "Our own script averages the atoms' charges, and gives any maximum of the density on a bond between two like atoms of a non-metal or metalloid to those atoms.", "The remaining notes are on the crystal's structure and ground state.", "The gap in r²SCAN is typically 20 to 30% too narrow, by our tests."], "structure": {"cell": {"a": 20.135, "b": 7.074, "c": 14.062}, "sites": [["K", "2a", 0, 0.0782, 0], ["K", "2a", 0, 0.9095, 0.7194], ["K", "4b", 0.0902, 0.9537, 0.3987], ["K", "4b", 0.119, 0.5251, 0.8735], ["K", "4b", 0.143, 0.9231, 0.1391], ["K", "4b", 0.155, 0.1968, 0.643], ["K", "4b", 0.1564, 0.4465, 0.3218], ["K", "4b", 0.2493, 0.3449, 0.0519], ["Zn", "2a", 0, 0.4655, 0.3944], ["Ge", "2a", 0, 0.2427, 0.5376], ["Ge", "2a", 0, 0.27, 0.2357], ["Ge", "2a", 0, 0.4372, 0.6845], ["Ge", "2a", 0, 0.6551, 0.2372], ["Ge", "4b", 0.0645, 0.4667, 0.1146], ["Ge", "4b", 0.0657, 0.5675, 0.5458], ["Ge", "4b", 0.14, 0.0223, 0.8786], ["Ge", "4b", 0.2188, 0.8412, 0.7688], ["Ge", "4b", 0.2448, 0.8655, 0.9458], ["Ge", "4b", 0.2466, 0.8417, 0.3373]], "relaxed_in": "r²SCAN", "starting_structure": "a measured one from the Crystallography Open Database"}, "values": {"mean_charges_e": {"K": 0.76, "Zn": 0.09, "Ge": -0.67}, "charges_of_unlike_sites_e": {"Ge1": -0.65, "Ge2": -0.61, "Ge3": -0.56, "Ge4": -0.59, "Ge5": -0.63, "Ge6": -0.57, "Ge7": -0.75, "Ge8": -0.7, "Ge9": -0.77, "Ge10": -0.77}, "mean_basin_volumes_Å3": {"K": 24.8, "Zn": 19.6, "Ge": 39.5}}, "ground_state": {"method": "r²SCAN", "program": "our DFT code", "energy_above_hull_meV_per_atom": 4, "magnetic_order": "none"}, "run_times": {"this_property": ["Our DFT code, r²SCAN single point with Bader charges (62 atoms, 30 k-points): 4.9 min on 16 vCPUs (Intel Xeon)."]}}